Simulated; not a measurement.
{"formula": "YMg30VO32", "space_group": "P4/mmm", "property": "band gap", "method": {"name": "HSE06, without phonons or spin–orbit coupling", "program": "dft", "known_error": "In our tests HSE06 left no gap in two magnets that are measured to have one of about 1 eV or more."}, "notes": ["The calculation keeps the crystal's symmetry, so it could miss a gap that needs orbitals or charges to order, or atoms to pair.", "The remaining notes are on the crystal's structure and ground state.", "r²SCAN+U can choose the wrong magnetic order, or give one to a crystal that really has none."], "caution": "The crystal's structure or ground state is in some doubt; see the notes after the results.", "values": {"band_gap_eV": 0.0, "sizes_of_the_largest_moments_within_atomic_spheres_μB": {"V": 2.24}}, "structure": {"cell": {"a": 8.52, "c": 8.52}, "sites": [["Y", "1a", 0, 0, 0], ["Mg", "1b", 0, 0, 0.5], ["Mg", "1d", 0.5, 0.5, 0.5], ["Mg", "2e", 0, 0.5, 0.5], ["Mg", "2f", 0, 0.5, 0], ["Mg", "4j", 0.2562, 0.2562, 0], ["Mg", "4k", 0.2512, 0.2512, 0.5], ["Mg", "8s", 0.2566, 0, 0.2566], ["Mg", "8t", 0.2507, 0.5, 0.2516], ["V", "1c", 0.5, 0.5, 0], ["O", "2g", 0, 0, 0.2593], ["O", "2h", 0.5, 0.5, 0.2543], ["O", "4i", 0, 0.5, 0.2518], ["O", "4l", 0.259, 0, 0], ["O", "4m", 0.2512, 0, 0.5], ["O", "4n", 0.2468, 0.5, 0], ["O", "4o", 0.2498, 0.5, 0.5], ["O", "8r", 0.2498, 0.2498, 0.2495]], "relaxed_in": "r²SCAN+U (U = 1 eV on V)", "starting_structure": "a calculated one from the Materials Project"}, "ground_state": {"method": "r²SCAN+U", "program": "dft", "energy_above_hull_meV_per_atom": 75, "band_gap_eV": 0.0, "magnetic_order": "ferromagnetic", "kind_of_order_is_decided_in_this_method": false}, "notes_on_the_results": {"notes": ["Neither spin has a gap at the Fermi level in HSE06.", "The remaining notes are on the crystal's structure and ground state.", "The lowest calculated mixture of competing phases rests on the fitted energy of V, with which that metal's compounds are usually off by 0.1 eV for each of its atoms, and seldom by over 0.3. Alloys and other metal-rich compounds of V are left out in r²SCAN+U, and one of them might lower the mixture.", "The magnetic order is undecided, since the lowest states are too close to rank with confidence. The spins lie 8.5 Å or more apart and hardly couple, so they would be paramagnetic at all but the lowest temperatures.", "The ground state's Fermi level lies about 1.1 eV above a gap of about 2.4 eV, with 1 electron between them for every 64 atoms.", "The crystal comes out as a metal with its U, which suits insulators: a U favours moments, and an order of charges or orbitals that would open a gap can be missed."]}, "run_times": {"this_property": ["HSE06 single point with band energies, 2 runs (64 atoms, 8 k-points, bands at 5 k-points, spin-polarised): 85 s to 1.9 min each on 32 vCPUs (Intel Xeon).", "PBEsol+U single point, 2 runs (64 atoms, 4 k-points, spin-polarised): 22 to 25 s each on 4 vCPUs (Intel Xeon).", "PBEsol+U search for the lowest filling of the orbitals (64 atoms, 4 k-points, spin-polarised, light settings): 46 s on 4 vCPUs (Intel Xeon).", "Together these used 1.9 vCPU-hours."]}}